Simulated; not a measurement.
{"formula": "AcSc(PO4)2", "space_group": "P-3m1", "property": "effective masses", "method": {"name": "r²SCAN without spin–orbit coupling or phonons, as the bare bands' conductivity masses, averaged over each edge's carriers at 300 K", "program": "The DFT code and BoltzTraP2 26.3.1", "known_error": "In our tests against HSE06 with spin–orbit coupling, r²SCAN's mean masses were 8% off for the electrons of 12 semiconductors and 13% off for the holes of nine, which were mostly too light."}, "notes": ["A carrier's mass is the harmonic mean over directions.", "The distance to the next band is the least at one k-point, among the states within 0.1 eV of the edge.", "Values are capped at 50 mₑ. A heavier mass is only rough, and the interpolation's noise can make it far too light.", "The remaining notes are on the crystal's structure and ground state.", "The gap in r²SCAN is typically 20 to 30% too narrow, by our tests."], "structure": {"cell": {"a": 5.199, "c": 7.126}, "sites": [["Sc", "1a", 0, 0, 0], ["Ac", "1b", 0, 0, 0.5], ["P", "2d", "1/3", "2/3", 0.2633], ["O", "2d", "1/3", "2/3", 0.4781], ["O", "6i", 0.1722, 0.8278, 0.1932]], "relaxed_in": "r²SCAN", "starting_structure": "a calculated one from the Alexandria database"}, "values": {"electron_mass_mₑ": 1.2, "electron_masses_by_direction_mₑ": {"in the ab plane": 0.95, "along c": 2.4}, "electron_density_of_states_mass_mₑ": 1.2, "effective_density_of_conduction_states_at_300_K_per_cm3": 3.3e+19, "conduction_bottom_at": "Γ", "distance_to_the_next_conduction_band_eV": 0.5, "hole_mass_mₑ": 2.1, "hole_masses_by_direction_mₑ": {"in the ab plane": 1.4, "along c": "over 50"}, "hole_density_of_states_mass_mₑ": 3.5, "effective_density_of_valence_states_at_300_K_per_cm3": 1.6e+20, "valence_top_at": "Γ", "distance_to_the_next_valence_band_eV": 0.13}, "ground_state": {"method": "r²SCAN", "program": "dft", "energy_above_hull_meV_per_atom": 41, "magnetic_order": "none"}, "notes_on_the_results": {"notes": ["Holes, whose edge lies at Γ: 1.41 mₑ in the ab plane and 68 along c, with a harmonic mean of 2.09. Their density-of-states mass, with all bands and valleys, is 3.50 mₑ. At the edge's own wavevector, the next band lies 0.15 eV lower. Among the states within 0.1 eV of the edge, that vertical distance falls to about 0.13 eV."]}, "run_times": {"this_property": ["r²SCAN single point with band energies, 3 runs (12 atoms, 72 k-points): from 19 s (bands at 50 k-points) to 32 s (bands at 103 k-points) on 4 vCPUs (Intel Xeon), summing to 73 s.", "r²SCAN single point with band energies, 2 runs (12 atoms, 72 k-points, bands at 320 k-points): 24 to 30 s each on 16 vCPUs (Intel Xeon).", "BoltzTraP2, band interpolation and Boltzmann transport (12 atoms, 5 bands, 179 irreducible k-points): 5 s on 4 vCPUs (AMD EPYC).", "Together these used 20 vCPU-minutes."]}}